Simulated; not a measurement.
{"property": "adsorption energy", "adsorbate": "SiHMe3", "adsorbate_name": "trimethylsilane", "adsorbate_formula": "C3H10Si", "surface": "Ru(0001), with a quarter layer of O in hcp hollows (2×2)", "series": ["Adsorption of trimethylsilyl compounds, Me3SiX, on Ru(0001), with a quarter layer of O in hcp hollows (2×2), changing the group X", "Adsorption of the methylsilanes on Ru(0001), with a quarter layer of O in hcp hollows (2×2), changing the number of methyl groups", "Adsorption of SiHMe3 on metals with adsorbed O, changing the metal, with its usual cover of O", "Adsorption of SiHMe3 on the metals, nitrides and oxides that meet in selective deposition, changing the surface", "Adsorption of SiHMe3 on Ru(0001), changing how the surface is ended"], "definition": "The energy of the slab with one adsorbate, less those of the relaxed clean slab and the free adsorbate, so that a negative one means binding. It has no zero-point, thermal or spin–orbit term.", "method": "Plane-wave PAW DFT, with a dipole correction and Gaussian smearing of 0.2 eV, extrapolated to none. r²SCAN+rVV10 relaxed the slabs at a cutoff of 570 eV with a shifted 2×2 mesh, and their energies are single points with a shifted 3×3 mesh. rev-vdW-DF2 and vdW-DF2 each relaxed the lowest structure and its references again, with no search of its own (so a looser form may be lower in it) and with the slab scaled to its own lattice, at 510 eV (570 for vdW-DF2). The free adsorbate is in a box, at Γ with 0.01 eV of smearing, relaxed from a conformer that the learned potential OrbMol chose. The DFT code's cutoffs are the middle of a smooth edge, and its single points have its search for lower electronic states. The slab's runs have no spin.", "slab": "The slab was cut from the bulk crystal, with 4 atomic layers. The lowest 2 are held at the bulk's places. Its cell has 64 Ru and 4 O, and one adsorbate on one side, which is 0.99 per nm².", "search": "The learned potential PET-MAD with D3 and another learned potential proposed poses from 240 starts and 48 further moves. DFT took a few steps in 12 trials, and went on to relax 4. The search was for the whole molecule, and didn't look for its reactions, whose products may lie much lower. Starts were put in contact, so a barrier may lie between the gas and a structure here.", "known_errors": "This sort of face wasn't checked against measurements. On others r²SCAN+rVV10 mostly bound small adsorbates too strongly, with mean errors of 23% for atoms, radicals and CO on bare metals, 31% for other molecules there and 41% on bare conducting compounds. Against the RPA on its own structures, on Cu, Ru, Mo and TiN, r²SCAN+rVV10 bound molecules more strongly by 0.42 eV on average (44%, in 38 cases), and atoms and radicals by 0.45 eV (12%, in 17). rev-vdW-DF2 did so by 21% and 13%. In 70 random cases, two searches that were at least as thorough as this one differed by over 0.05 eV in five (by up to 1.2 eV, or about 50%), and in a sixth only one of them found a minimum with the molecule whole. So a lower structure is missed in a few per cent or more. In 25 cases, 1.3 to 2 times the area moved the energy by 0.02 eV on average (1%), and 0.19 at most. On ten metallic faces two more held layers moved CO's and O's energies by 0.06 eV on average (2%), and by 0.13 at most.", "adsorption_energy_eV": {"r²SCAN+rVV10": -1.37, "rev-vdW-DF2": -1.2, "vdW-DF2": -0.95}, "agreement": "The 3 functionals agree on the sign. They span 0.42 eV, or 31% of r²SCAN+rVV10's value.", "lower_product_from_another_start": {"about": "So in r²SCAN+rVV10 the whole adsorbate is at best metastable. The barrier to this wasn't calculated and may be high, and other products may lie lower.", "binding": "It is split into C3H9Si (bonded to the surface's O) and H (bonded to the surface's Ru). Within the adsorbate 1 Si–H bond opened.", "energy_from_the_same_zero_eV": {"r²SCAN+rVV10": -2.08, "rev-vdW-DF2": -1.8, "vdW-DF2": -1.32}}, "log10_of_the_desorption_rate_per_s": {"about": "Only an estimate, which takes the binding energy for the barrier. Its prefactor of 1e16 per second is assumed, and could be off by two or three powers of ten. Each 0.1 eV of error in the energy is about another, and r²SCAN+rVV10 mostly binds too strongly, so the true rate is probably higher, and may lie outside the range. A reaction may come first.", "150 °C": {"r²SCAN+rVV10": 0, "range_over_the_functionals": [0, 5]}, "300 °C": {"r²SCAN+rVV10": 4, "range_over_the_functionals": [4, 8]}}, "in_r²SCAN+rVV10": {"geometry": {"about": "A bond here is a distance within 0.4 Å of the sum of two covalent radii, or 0.3 Å with H.", "binding": "1 of its H is bonded to 1 Ru of the surface.", "bonds_to_the_surface": {"adsorbate H (which had bonds to 1 Si) to surface Ru": {"ang": [1.74], "bond_index_ICOBI": [0.19]}}, "height_of_its_lowest_Si_over_the_outermost_O_ang": 2.05, "its_most_changed_bonds_free_and_adsorbed_ang": {"Si–H": [[1.492, 1.547]], "Si–C": [[1.87, 1.855], [1.87, 1.855], [1.87, 1.857]]}, "largest_move_in_the_slab_but_for_H_ang": {"Ru": 0.02}, "shortest_distance_to_its_periodic_images_ang": 5.92}, "parts_of_the_energy_eV": {"straining_the_slab": 0.02, "straining_the_adsorbate": 0.1, "between_its_periodic_images_without_the_slab": 0.0, "joining_the_two_in_those_shapes": -1.49}, "rVV10's_term_within_the_whole_eV": -0.48, "bader_charges_e": {"net_on_the_adsorbate's_atoms": 0.15, "at_its_closest_bonds_before_and_after": {"adsorbate H (which had bonds to 1 Si)": [-0.72, -0.62], "surface Ru": [-0.01, 0.03]}}, "dipole_of_the_free_adsorbate_debye": 0.62, "work_function_clean_and_covered_eV": [5.29, 4.27], "d_band_centre_of_the_clean_site_from_the_fermi_level_eV": {"Ru": -1.64}, "other_relaxed_structures": [{"binding": "1 of its H is bonded to 1 Ru of the surface.", "closest_bonds": ["adsorbate H (which had bonds to 1 C) to surface Ru, 2.00 Å"], "energy_from_the_same_zero_eV": -0.77}], "structure": {"about": "In Å, from the slab's nearest atom, with z along the outward normal.", "cell_ang": [[10.788, 0.0, 0.0], [-5.394, 9.343, 0.0], [0.0, 0.0, 28.0]], "adsorbate": ["Si -0.02 -0.01 3.26", "H 0.18 0.07 1.73", "C -0.05 -1.81 3.70", "H -0.92 -2.31 3.27", "H -0.10 -1.93 4.79", "H 0.85 -2.32 3.34", "C -1.60 0.88 3.67", "H -2.47 0.38 3.24", "H -1.58 1.91 3.30", "H -1.73 0.91 4.76", "C 1.50 0.87 3.86", "H 1.52 1.90 3.49", "H 1.52 0.89 4.95", "H 2.40 0.36 3.50"], "nearest_atoms_of_the_slab": ["Ru 0.00 0.00 0.00", "O -2.69 -1.56 1.22", "O 0.01 3.11 1.22", "O 2.70 -1.56 1.22", "Ru 2.71 0.09 0.07", "Ru 1.44 2.30 0.08", "Ru 1.28 -2.39 0.07", "Ru -2.71 0.08 0.07", "Ru -1.43 2.30 0.07", "Ru -1.27 -2.39 0.08"]}}, "as_the_other_functionals_relaxed_it": {"rev-vdW-DF2": {"lattice_longer_by_percent": 0.5, "bond_from_its_H_to_Ru_ang": 1.77}, "vdW-DF2": {"lattice_longer_by_percent": 3.6, "bond_from_its_H_to_Ru_ang": 1.87}}, "orbital_levels_from_the_vacuum_eV": {"about": "An empty level within 1.2 eV of the vacuum is left out.", "r²SCAN+rVV10": {"free_adsorbate": {"highest_filled": -7.49}}}, "runs_below": "They are those on the slab with its adsorbate, and any that ran out of memory. The references' had like inputs, and are left out with their warnings. The first steps were stopped after six on purpose, which the DFT code can call a failure.", "run_times": ["relaxations with a learned potential, and not DFT (82 atoms): 17 s on one shared H100.", "search for poses with the learned potential PET-MAD-S 1.6.0 and D3 (82 atoms): 1,081 s on 16 vCPUs (AMD EPYC).", "r²SCAN+rVV10 first steps from several poses in the DFT code, 4 runs (82 atoms): 434 to 2,906 s each on 8 vCPUs (AMD EPYC, Intel Xeon).", "r²SCAN+rVV10 relaxation, 4 runs (82 atoms): 87 to 1,243 s each on 8 vCPUs (AMD EPYC, Intel Xeon).", "r²SCAN+rVV10 single point, 4 runs (82 atoms): 629 to 1,375 s each on 8 vCPUs (Intel Xeon).", "rev-vdW-DF2 relaxation, 2 runs (82 atoms): 729 to 851 s each on 8 vCPUs (Intel Xeon).", "rev-vdW-DF2 single point, 2 runs (82 atoms): 113 to 346 s each on 8 vCPUs (AMD EPYC, Intel Xeon).", "vdW-DF2 relaxation, 2 runs (82 atoms): 248 to 1,811 s each on 8 vCPUs (AMD EPYC, Intel Xeon).", "vdW-DF2 single point, 2 runs (82 atoms): 92 to 191 s each on 8 vCPUs (AMD EPYC, Intel Xeon)."]}